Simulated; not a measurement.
{"property": "adsorption energy", "adsorbate": "O", "adsorbate_name": "oxygen atom", "adsorbate_formula": "O", "surface": "bare W(110)", "series": ["Adsorption of single atoms on bare W(110), changing the element", "Adsorption of OHx on bare W(110), changing the number of H", "Adsorption of O on the close-packed faces of bare metals, changing the metal", "Adsorption of O on the metals, nitrides and oxides that meet in selective deposition, changing the surface"], "definition": "The energy of the slab with one adsorbate, less those of the relaxed clean slab and the free adsorbate, so that a negative one means binding. It has no zero-point, thermal or spin–orbit term.", "method": "Plane-wave PAW DFT, with a dipole correction and Gaussian smearing of 0.2 eV, extrapolated to none. r²SCAN+rVV10 relaxed the slabs at a cutoff of 570 eV with a Γ-centred 3×3 mesh. rev-vdW-DF2, vdW-DF2 and RPBE each relaxed the lowest structure and its references again, with no search of its own (so a looser form may be lower in it) and with the slab scaled to its own lattice, at 510 eV (570 for vdW-DF2). The free adsorbate is in a box, at Γ with 0.01 eV of smearing. The DFT code's cutoffs are the middle of a smooth edge, and its single points have its search for lower electronic states. The slab's runs have no spin, and that with the adsorbate was tested for a magnetic state.", "slab": "The slab was cut from the bulk crystal, with 4 atomic layers. The lowest 2 are held at the bulk's places. Its cell has 64 W, and one adsorbate on one side, which is 0.88 per nm².", "search": "The learned potential PET-MAD with D3 and another learned potential proposed poses from 128 starts and 16 further moves. DFT took a few steps in 5 trials, and went on to relax 1. The search didn't look for reactions with the surface or for sites beneath it, which may lie lower. Starts were put in contact, so a barrier may lie between the gas and a structure here.", "known_errors": "Against 21 measured energies of atoms, CH₃, CO and NO on late transition metals, most at a higher coverage than ours, r²SCAN+rVV10 failed our check. It missed them by 0.55 eV on average (23% of their mean), always binding too strongly, and changes between like cases by 0.14 eV (38%). The other methods' errors in the energies were 20% in rev-vdW-DF2, 8% in vdW-DF2 and 8% in RPBE. For CO and NO alone r²SCAN+rVV10's error was 51%, and it put CO on another site on 4 of 5 metals where it is measured on top. Against the RPA on its own structures, on Cu, Ru, Mo and TiN, r²SCAN+rVV10 bound molecules more strongly by 0.42 eV on average (44%, in 38 cases), and atoms and radicals by 0.45 eV (12%, in 17). rev-vdW-DF2 did so by 21% and 13%. In 70 random cases, two searches that were at least as thorough as this one differed by over 0.05 eV in five (by up to 1.2 eV, or about 50%), and in a sixth only one of them found a minimum with the molecule whole. So a lower structure is missed in a few per cent or more. In 25 cases, 1.3 to 2 times the area moved the energy by 0.02 eV on average (1%), and 0.19 at most. On ten metallic faces two more held layers moved CO's and O's energies by 0.06 eV on average (2%), and by 0.13 at most.", "adsorption_energy_eV": {"r²SCAN+rVV10": -7.31, "rev-vdW-DF2": -7.38, "vdW-DF2": -6.87, "RPBE": -6.75}, "agreement": "The 4 functionals agree on the sign. They span 0.63 eV, or 9% of r²SCAN+rVV10's value.", "the_same_from_half_of_O2_eV": {"r²SCAN+rVV10": -4.48, "rev-vdW-DF2": -4.29, "vdW-DF2": -4.17, "RPBE": -3.85}, "in_r²SCAN+rVV10": {"geometry": {"about": "A bond here is a distance within 0.4 Å of the sum of two covalent radii, or 0.3 Å with H.", "binding": "It is bonded to 3 W of the surface, in a hollow with no atom of the next layer beneath it.", "bonds_to_the_surface": {"adsorbate O to surface W": {"ang": [2.05, 2.06, 2.06], "bond_index_ICOBI": [0.51, 0.53, 0.53]}}, "height_of_its_lowest_O_over_the_outermost_W_ang": 1.21, "largest_move_in_the_slab_but_for_H_ang": {"W": 0.1}, "shortest_distance_to_its_periodic_images_ang": 10.95}, "parts_of_the_energy_eV": {"straining_the_slab": 0.14, "joining_the_two_in_those_shapes": -7.45}, "rVV10's_term_within_the_whole_eV": -0.11, "bader_charges_e": {"net_on_the_adsorbate's_atoms": -1.17, "at_its_closest_bonds_before_and_after": {"surface W": [-0.06, 0.32]}}, "work_function_clean_and_covered_eV": [4.99, 4.97], "d_band_centre_of_the_clean_site_from_the_fermi_level_eV": {"W": 0.0}, "moments_muB": {"free_adsorbate": 2.0, "clean_slab": 0.0, "slab_with_the_adsorbate": 0.0, "of_which_on_the_adsorbate_by_hirshfeld": 0.0}, "vibrations": {"about": "Harmonic and unscaled. The slab is fixed. Modes against the surface are rough, and those under 100 cm⁻¹ aren't listed.", "adsorbed_per_cm": [522, 365, 317], "change_of_zero_point_energy_on_adsorption_eV": 0.07}, "structure": {"about": "In Å, from the slab's nearest atom, with z along the outward normal.", "cell_ang": [[10.951, 0.0, 0.0], [-3.65, 10.325, 0.0], [0.0, 0.0, 24.0]], "adsorbate": ["O -1.36 0.96 1.19"], "nearest_atoms_of_the_slab": ["W 0.00 0.00 0.00", "W -0.98 2.62 0.04", "W -2.79 0.05 0.04", "W -3.78 2.68 -0.03", "W -1.88 1.33 -2.17", "W 1.78 2.62 -0.04", "W -1.88 -2.55 -0.04", "W 0.86 1.33 -2.18", "W -0.97 -1.25 -2.18", "W 2.68 0.04 -0.02"]}}, "as_the_other_functionals_relaxed_it": {"rev-vdW-DF2": {"lattice_longer_by_percent": 0.3, "bond_from_its_O_to_W_ang": 2.05}, "vdW-DF2": {"lattice_longer_by_percent": 2.7, "bond_from_its_O_to_W_ang": 2.08}, "RPBE": {"lattice_longer_by_percent": 1.1, "bond_from_its_O_to_W_ang": 2.06}}, "orbital_levels_from_the_vacuum_eV": {"about": "An empty level within 1.2 eV of the vacuum is left out.", "r²SCAN+rVV10": {"free_adsorbate": {"highest_filled": -7.89, "lowest_empty": -5.43}}}, "runs_below": "They are those on the slab with its adsorbate, and any that ran out of memory. The references' had like inputs, and are left out with their warnings. The first steps were stopped after six on purpose, which the DFT code can call a failure.", "run_times": ["relaxations with a learned potential, and not DFT, 2 runs (65 atoms): 1 to 5 s each on one shared H100.", "anneals by molecular dynamics, and relaxations with a learned potential, and not DFT (65 atoms): 13 s on one shared H100.", "search for poses with the learned potential PET-MAD-S 1.6.0 and D3 (65 atoms): 567 s on 16 vCPUs (AMD EPYC).", "r²SCAN+rVV10 first steps from several poses in the DFT code, 2 runs (65 atoms): 243 to 762 s each on 8 vCPUs (AMD EPYC).", "r²SCAN+rVV10 forces at displaced structures, for vibrations, in the DFT code (65 atoms): 492 s on 8 vCPUs (AMD EPYC).", "r²SCAN+rVV10 single point (65 atoms): 534 s on 16 vCPUs (AMD EPYC).", "rev-vdW-DF2 relaxation (65 atoms): 114 s on 8 vCPUs (AMD EPYC).", "rev-vdW-DF2 single point (65 atoms): 63 s on 8 vCPUs (AMD EPYC).", "vdW-DF2 relaxation (65 atoms): 178 s on 8 vCPUs (AMD EPYC).", "vdW-DF2 single point (65 atoms): 75 s on 8 vCPUs (AMD EPYC).", "RPBE relaxation (65 atoms): 123 s on 8 vCPUs (AMD EPYC).", "RPBE single point (65 atoms): 61 s on 8 vCPUs (AMD EPYC)."]}